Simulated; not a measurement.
{"formula": "LaAg2Sn", "space_group": "P6_3/mmc", "property": "plasma frequency and Fermi velocity", "method": {"name": "r²SCAN", "program": "The DFT code and BoltzTraP2 26.3.1", "known_error": "In our tests on 28 metals, its plasma frequencies missed the measured ones by 13% in the median and were mostly too high, most of all in the magnets Fe and FeSn, at 1.7 and 2.6 times the measured."}, "notes": ["BoltzTraP2 interpolated the bands from 600 irreducible k-points. The sums over the Fermi surface are at 300 K, without spin–orbit coupling. The plasma frequency is Drude's, unscreened. All electrons are taken to have one mean free path λ, which isn't calculated. Correlations that make electrons heavier are left out."], "structure": {"cell": {"a": 4.814, "c": 9.629}, "sites": [["La", "2c", "1/3", "2/3", 0.25], ["Ag", "4f", "1/3", "2/3", 0.5942], ["Sn", "2a", 0, 0, 0]], "relaxed_in": "r²SCAN", "starting_structure": "a calculated one from the Alexandria database"}, "values": {"plasma_frequency_eV": 3.7, "rms_fermi_velocity_1e5_m_per_s": 3.74, "resistivity_times_mean_free_path_1e-16_ohm_m2": 16.0, "lowest_plasma_frequency_eV": 3.21, "highest_plasma_frequency_eV": 3.92, "resistivity_times_mean_free_path_along_best_axis_1e-16_ohm_m2": 15.0, "resistivity_times_mean_free_path_along_worst_axis_1e-16_ohm_m2": 18.6}, "ground_state": {"method": "r²SCAN", "program": "dft", "energy_above_hull_meV_per_atom": 107, "magnetic_order": "none"}, "notes_on_the_results": {"notes": ["The plasma frequency is 3.92 eV in the ab plane and 3.21 along c, with a root mean square of 3.70. On their own k-mesh, these sums have 0.90 states per eV and atom at the Fermi level.", "The resistivity times λ is 15.0 × 10⁻¹⁶ Ω m² in the ab plane and 18.6 along c, with a harmonic mean of 16.0."]}, "run_times": {"this_property": ["r²SCAN single point with band energies, 2 runs (8 atoms, 256 k-points): 26 s (bands at 42 k-points) and 28 s (bands at 96 k-points) on 4 vCPUs (Intel Xeon).", "r²SCAN single point with band energies, 5 runs (8 atoms, 256 k-points): from 9 s to 20 s (both of those: bands at 320 k-points) on 16 vCPUs, summing to 59 s.", "BoltzTraP2, band interpolation and Boltzmann transport, 4 runs (8 atoms, 6 bands): from 4 s (240 irreducible k-points) to 7 s (96 irreducible k-points) on 4 vCPUs (AMD EPYC), summing to 22 s.", "Together these used 21 vCPU-minutes."]}}